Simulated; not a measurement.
{"formula": "HgTe", "space_group": "F-43m", "property": "relaxed structure and ground state", "method": {"name": "B3LYP", "program": "dft", "in_general": "The crystal is relaxed with density functional theory in a plane-wave PAW code, using B3LYP, a hybrid functional that was fitted to molecules, with a fifth of exact exchange, with spin. DFT starts from a learned potential's guess (PET-MAD or PET-OMat) where that lies near the starting structure, and from the starting structure too where the guess goes far. A few collinear magnetic orders are tried wherever a moment survives, and the relaxation keeps the starting symmetry unless such an order lowers it. All this is at 0 K, for perfectly ordered crystals, without zero-point energy, spin–orbit coupling, a Hubbard U or long-range dispersion forces. Here r²SCAN relaxes each crystal first and searches its magnetic orders. B3LYP then relaxes it again on a coarser k-mesh, and its energy is corrected to the usual mesh by the change that r²SCAN shows between the two. In HSE06, where we tested it, that leaves an error of about 2 meV per atom in an insulator, and up to 20 in a metal. Where both functionals give a crystal no moments and a gap of over 0.15 eV, and r²SCAN shows that the coarser mesh displaces its structure, that is corrected in the same way."}, "notes": ["B3LYP began from r²SCAN's result, and ran on a coarser k-mesh. Its energy is corrected to the usual mesh by the change that r²SCAN shows between the two, which in a metal leaves it uncertain by 5 to 20 meV per atom."], "caution": "Some of these results are doubtful; see the notes after them.", "structure": {"cell": {"a": 6.709}, "sites": [["Hg", "4a", 0, 0, 0], ["Te", "4c", 0.25, 0.25, 0.25]], "relaxed_in": "B3LYP", "starting_structure": "a measured one from the Crystallography Open Database", "before_relaxation": {"space_group": "F-43m", "cell": {"a": 6.46}, "sites": [["Hg", "4a", 0, 0, 0], ["Te", "4c", 0.25, 0.25, 0.25]]}}, "values": {"volume_Å3_per_atom": 37.74, "density_g_per_cm3": 7.22, "formation_energy_eV_per_atom": -0.157, "magnetic_order": "none"}, "measured": ["Measured at an unlisted temperature: a = 6.460 Å (Delves and Lewis, Journal of Physics and Chemistry of Solids 24, 549, 1963; COD 1537778). The relaxed volume is 12.0% larger."], "notes_on_the_results": {"notes": ["Relaxed HgTe: space group F-43m, 2 atoms in the primitive cell, 37.74 Å³ per atom, 7.22 g/cm³", "Neighbours: Hg has 4 Te at 2.90 Å [HgTe₄ tetrahedron]. Te has 4 Hg at 2.90 Å.", "Formation energy: −0.157 eV per atom, from solid Hg (space group R-3m) and trigonal Te (space group P3_121).", "Magnetism: no moments. No lower state with moments came from a search in r²SCAN.", "r²SCAN had relaxed the crystal to 35.49 Å³ per atom.", "Band gap (B3LYP): not settled. The run ends with no gap, but an unscreened hybrid keeps a slight overlap of bands that its start had, so a gap of a few tenths of an eV isn't ruled out."]}, "run_times": {"this_calculation": ["r²SCAN single point, 6 runs (2 atoms): from 4 s (5×5×5 k-mesh, spin-polarised) to 22 s (9×9×9 k-mesh, spin-polarised, light settings) on 4 vCPUs (Intel Xeon), summing to 79 s.", "r²SCAN relaxation, 2 runs (2 atoms): 16 s (11×11×11 k-mesh, 4 steps) and 30 s (14×14×14 k-mesh, 2 steps) on 4 vCPUs (Intel Xeon).", "B3LYP relaxation (2 atoms, 9×9×9 k-mesh, 5 steps): 2.2 min on 16 vCPUs (Intel Xeon).", "Together these used 44 vCPU-minutes."]}}